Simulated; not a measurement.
{"formula": "Ru2Ge3", "space_group": "P-4c2", "property": "relaxed structure and formation energy", "method": {"name": "r²SCAN", "program": "dft", "known_error": "On alloys and other crystals with few anions or none in our tests, it missed measured formation enthalpies by 0.05 eV per atom and volumes by 1.5% on average."}, "notes": ["A learned potential took the relaxation's first steps, and DFT finished it. No distortion of lower symmetry was looked for, except any that an order of spins or orbitals brings, so the crystal may be unstable against one.", "The hull is built from a list of measured and predicted phases of these elements, in the same method. Most of those were relaxed by a learned potential and then loosely by DFT, which in a few left the potential's cell as it was.", "In our tests the cohesive energies of 22 transition metals missed by 0.4 eV per atom on average, and a compound carries its elements' errors in proportion.", "A label such as Ru1 counts that element's sites, in the structure's order.", "The formation energy is relative to hcp Ru and diamond Ge.", "A real form can lie above another if it is made at high pressure or temperature. DFT can also misrank two forms, as r²SCAN puts rutile above anatase, and hcp Co above bcc.", "In an intermetallic compound, boride, carbide or silicide of a transition metal, the gap in r²SCAN can be too wide as well as too narrow."], "caution": "Some of these results are doubtful; see the notes after them.", "structure": {"cell": {"a": 5.736, "c": 9.278}, "sites": [["Ru", "2a", 0, 0, 0.25], ["Ru", "2d", 0.5, 0.5, 0], ["Ru", "4i", 0, 0.5, 0.1233], ["Ge", "4e", 0.3265, 0.3265, 0.25], ["Ge", "8j", 0.1517, 0.2823, 0.9143]], "relaxed_in": "r²SCAN", "before_relaxation": {"source": "a calculated one from the Materials Project", "space_group": "P-4c2", "cell": {"a": 5.739, "c": 9.28}, "sites": [["Ru", "2a", 0, 0, 0.25], ["Ru", "2d", 0.5, 0.5, 0], ["Ru", "4i", 0, 0.5, 0.1235], ["Ge", "4e", 0.3267, 0.3267, 0.25], ["Ge", "8j", 0.1515, 0.2824, 0.9144]]}}, "values": {"formation_energy_eV_per_atom": -0.32, "energy_above_hull_meV_per_atom": 6, "cohesive_energy_eV_per_atom": 5.17, "band_gap_eV": 0.46, "gap_is_direct": true, "least_direct_gap_eV": 0.46, "density_g_per_cm3": 9.14, "volume_Å3_per_atom": 15.26, "magnetic_order": "none", "dimensions_of_bonding": 3, "is_polar": false, "nearest_neighbours_Å": {"Ru–Ge": 2.39}, "neighbours": {"Ru1": "6 Ge (4 at 2.39 and 2 at 2.65 Å) and 4 Ru at 3.10 Å", "Ru2": "8 Ge (4 at 2.49 and 4 at 2.71 Å) and 4 Ru at 3.09 Å", "Ru3": "8 Ge (6 at 2.42 to 2.60 and 2 at 3.10 Å) and 4 Ru (2 at 3.09 and 2 at 3.10 Å)", "Ge1": "5 Ru (2 at 2.42, 1 at 2.65 and 2 at 2.71 Å) and 3 Ge (1 at 2.81 and 2 at 2.89 Å)", "Ge2": "5 Ru (4 at 2.39 to 2.60 and 1 at 3.10 Å) and 4 Ge (1 at 2.89, 1 at 3.04 and 2 at 3.05 Å)"}, "lowest_mixture_of_other_formulas": [{"formula": "RuGe2", "space_group": "C2/m", "share_of_atoms": 0.6, "formation_energy_eV_per_atom": -0.226, "structure_is_by_analogy": true}, {"formula": "RuGe", "space_group": "P2_13", "share_of_atoms": 0.4, "formation_energy_eV_per_atom": -0.264, "structure_is_from": "the Materials Project"}], "energy_above_that_mixture_meV_per_atom": -79}, "measured": ["Measured: band gap 0.34 eV (tetragonal high-temperature phase, high-temperature phase, gap derived from resistivity, resistivity vs temperature).", "Measured: band gap 0.34 eV (tetragonal (high-temperature), high-temperature phase, from resistivity, resistivity vs temperature).", "Measured: band gap 0.34 eV (high-temperature, thermal gap).", "Measured on Ru2Ge3 (orthorhombic Ru2Ge3 type, Pbcn): density 9.23 g/cm³ (X-ray density).", "Measured: volume 14.76 Å³/atom (diffraction)."], "notes_on_the_results": {"notes": ["With a gap as narrow as this crystal's, r²SCAN can put the wrong valley lowest, as it does in Ge.", "The crystal lies 6 meV per atom above another structure of this formula, one from the Materials Project in space group Pbcn. That structure has a formation energy of −0.326 eV per atom and 15.2 Å³ per atom, and is listed with 40 atoms in its primitive cell. On its own mesh of k-points, that structure's gap is 0.5 eV in r²SCAN (a full calculation, which looks between those k-points, may find it up to 1 eV narrower, or closed). The Materials Project or the COD lists a sample in that space group.", "The relaxed crystal is itself among the listed phases, one from the Materials Project, and the Materials Project or the COD lists a sample in its space group.", "No moments survive from a start with parallel spins.", "The band gap is direct, at Γ."]}, "run_times": {"relaxation_and_ground_state": ["r²SCAN single point, 2 runs (20 atoms): 23 s (128 k-points) and 42 s (36 k-points, spin-polarised) on 4 vCPUs (AMD EPYC).", "r²SCAN relaxation (20 atoms, 75 k-points, 6 steps): 33 s on 16 vCPUs (AMD EPYC).", "r²SCAN single point with band energies (20 atoms, 72 k-points, bands at 63 k-points): 38 s on 16 vCPUs (Intel Xeon).", "r²SCAN single point with band energies, 2 runs (20 atoms, 72 k-points): 38 s (bands at 5 k-points) and 67 s (bands at 13 k-points) on 4 vCPUs (Intel Xeon).", "Together these used 30 vCPU-minutes."]}}